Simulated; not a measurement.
{"formula": "Si2(CN2)N2", "space_group": "Aea2", "property": "Seebeck coefficient against doping and temperature", "of": {"carriers": "electrons"}, "method": {"name": "Boltzmann equation at a constant relaxation time, on r²SCAN's bands with spin–orbit coupling", "program": "The DFT code and BoltzTraP2 26.3.1"}, "notes": ["BoltzTraP2 interpolated the bands from 308 k-points that symmetry leaves distinct, and misses further points near the edges by about 1 meV.", "Each mass is that of one parabolic band with as many electrons and the same conductivity or Seebeck coefficient.", "The values without an axis are for grains of all orientations side by side.", "While one sign of carrier conducts, the coefficient depends on how the relaxation time changes with energy, and not on its length. The second set of values has scattering in proportion to the density of states, which in doped crystals missed measurements by more, nearly always falling short, and sometimes had the wrong sign.", "Doping only moves the Fermi level in the static crystal's bands, which is crude at 10²¹ per cm³. Phonon drag and polarons are left out, and whether the crystal can be so doped or so heated isn't calculated.", "The remaining notes are on the crystal's structure and ground state.", "The gap in r²SCAN is typically 20 to 30% too narrow, by our tests."], "caution": "Some of these results are doubtful; see the notes after them.", "values": {"net_doping_per_cm3": [1e+18, 1e+19, 1e+20, 1e+21], "seebeck_coefficient_microvolt_per_K": {"300 K": [-578, -380, -189, -66], "600 K": [-673, -475, -281, -122], "900 K": [-734, -536, -340, -163]}, "seebeck_coefficient_with_scattering_by_density_of_states_microvolt_per_K": {"300 K": [-534, -337, -149, -26], "600 K": [-613, -415, -220, -65], "900 K": [-666, -468, -272, -100]}, "seebeck_coefficient_by_axis_microvolt_per_K": {"a": {"300 K": [-596, -399, -210, -82], "600 K": [-708, -511, -317, -159], "900 K": [-778, -579, -383, -201]}, "b": {"300 K": [-584, -386, -196, -73], "600 K": [-684, -486, -292, -128], "900 K": [-744, -545, -349, -168]}, "c": {"300 K": [-566, -368, -176, -44], "600 K": [-647, -448, -254, -92], "900 K": [-702, -504, -308, -133]}}, "conductivity_over_relaxation_time_1e18_per_ohm_m_s": {"300 K": [0.026, 0.26, 2.5, 21], "600 K": [0.023, 0.23, 2.3, 20], "900 K": [0.021, 0.21, 2.1, 19]}, "conductivity_over_relaxation_time_by_axis_1e18_per_ohm_m_s": {"a": {"300 K": [0.0041, 0.041, 0.42, 4.5], "600 K": [0.0045, 0.045, 0.46, 5.0], "900 K": [0.0049, 0.05, 0.5, 5.3]}, "b": {"300 K": [0.043, 0.43, 4.3, 40], "600 K": [0.042, 0.42, 4.1, 39], "900 K": [0.039, 0.39, 3.9, 37]}, "c": {"300 K": [0.03, 0.3, 2.8, 17], "600 K": [0.023, 0.23, 2.2, 16], "900 K": [0.018, 0.18, 1.8, 14]}}, "fermi_level_above_the_conduction_band_bottom_eV": {"300 K": [-0.11, -0.05, 0.02, 0.16], "600 K": [-0.28, -0.16, -0.03, 0.15], "900 K": [-0.47, -0.29, -0.11, 0.12]}, "conductivity_mass_in_electron_masses": {"300 K": [1.1, 1.1, 1.1, 1.4], "600 K": [1.2, 1.2, 1.2, 1.4], "900 K": [1.4, 1.4, 1.4, 1.5]}, "seebeck_mass_in_electron_masses": {"300 K": [1.9, 1.9, 1.9, 2.2], "600 K": [2.0, 2.0, 2.0, 2.3], "900 K": [2.1, 2.2, 2.2, 2.3]}, "highest_power_factor_over_relaxation_time_1e10_W_per_m_K2_s": {"300 K": 9.5, "600 K": 30, "900 K": 50}, "doping_at_that_power_factor_per_cm3": {"300 K": 2e+20, "600 K": 1e+21, "900 K": 1e+21}, "seebeck_coefficient_at_that_power_factor_microvolt_per_K": {"300 K": -144, "600 K": -122, "900 K": -163}, "gap_of_these_bands_eV": 4.93}, "structure": {"cell": {"a": 5.469, "b": 13.925, "c": 4.85}, "sites": [["Si", "8b", 0.0971, 0.2023, 0], ["C", "4a", 0, 0, 0.0489], ["N", "8b", 0.0286, 0.0856, 0.0551], ["N", "8b", 0.1257, 0.2281, 0.6543]], "relaxed_in": "r²SCAN", "starting_structure": "a calculated one from the Materials Project"}, "ground_state": {"method": "r²SCAN", "program": "dft", "energy_above_hull_meV_per_atom": 85, "magnetic_order": "none"}, "notes_on_the_results": {"notes": ["The bands have a gap of 4.93 eV, against a gap of 4.93 eV without spin–orbit coupling.", "Within 0.3 eV of their bottom, the conduction bands have minima at Γ (one valley).", "The highest power factor is sought among the dopings of 10¹⁷ to 10²¹ per cm³ that give the coefficient the carriers' own sign, and leave the Fermi level within 0.5 eV of the gap. At 600 and 900 K it is still rising at one of those limits."], "on_the_method": {"known_error": "In our only tests with gaps over 1 eV in r²SCAN, on three oxides and TiCoSb, whose gaps reach 2.2 eV, it fell short of all 14 measured coefficients, typically by a third."}}, "run_times": {"this_property": ["r²SCAN+SOC single point with band energies, 3 runs (14 atoms, 75 k-points): from 15 s (bands at 42 k-points) to 50 s (bands at 201 k-points) on 16 vCPUs (AMD EPYC), summing to 98 s.", "BoltzTraP2, band interpolation and Boltzmann transport (14 atoms, 20 bands, 308 irreducible k-points): 12 s on 4 vCPUs (AMD EPYC).", "BoltzTraP2, band interpolation and search for valleys (14 atoms, 20 bands, 308 irreducible k-points): 5 s on 4 vCPUs (AMD EPYC).", "Together these used 27 vCPU-minutes."]}}